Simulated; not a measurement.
{"formula": "Ca2Ni3GaGe4", "space_group": "P-4m2", "property": "electric field gradients and quadrupole couplings", "method": {"name": "r²SCAN", "program": "our DFT code", "known_error": "In our tests on 74 crystals, 83 quadrupole couplings of various elements lay typically 10% from the measured ones, and within 25% four times in five, though small ones can be far off."}, "notes": ["The gradients are for atoms at rest. Vzz is the tensor's principal value of largest size. A coupling is the size of eQVzz/h, for the isotope's tabulated quadrupole moment Q (Stone, IAEA, INDC(NDS)-0833, 2021). A site's number counts its element's sites in the structure's order."], "caution": "Some of these results are doubtful; see the notes after them.", "structure": {"cell": {"a": 4.068, "c": 10.109}, "sites": [["Ca", "2g", 0, 0.5, 0.2574], ["Ni", "1a", 0, 0, 0], ["Ni", "2g", 0, 0.5, 0.6212], ["Ga", "1b", 0.5, 0.5, 0], ["Ge", "1c", 0.5, 0.5, 0.5], ["Ge", "1d", 0, 0, 0.5], ["Ge", "2g", 0, 0.5, 0.8532]], "relaxed_in": "r²SCAN", "starting_structure": "a calculated one from the Alexandria database"}, "values": {"sites": {"Ca": {"Vzz_1e21_V_per_m2": 1.38, "asymmetry": 0.47, "isotope": "43Ca", "quadrupole_coupling_size_MHz": 1.36, "highest_NQR_line_MHz": 0.285}, "Ni1": {"Vzz_1e21_V_per_m2": null}, "Ni2": {"Vzz_1e21_V_per_m2": -2.25, "asymmetry": 0.13, "isotope": "61Ni", "quadrupole_coupling_size_MHz": 8.82, "highest_NQR_line_MHz": 4.42}, "Ga": {"Vzz_1e21_V_per_m2": -2.55, "asymmetry": 0.0, "Vzz_axis": "along c", "isotope": "69Ga", "quadrupole_coupling_size_MHz": 10.5, "highest_NQR_line_MHz": 5.27}, "Ge1": {"Vzz_1e21_V_per_m2": -8.41, "asymmetry": 0.0, "isotope": "73Ge", "quadrupole_coupling_size_MHz": 39.9, "highest_NQR_line_MHz": 6.64}, "Ge2": {"Vzz_1e21_V_per_m2": -7.74, "asymmetry": 0.0, "isotope": "73Ge", "quadrupole_coupling_size_MHz": 36.7, "highest_NQR_line_MHz": 6.11}, "Ge3": {"Vzz_1e21_V_per_m2": 3.87, "asymmetry": 0.01, "isotope": "73Ge", "quadrupole_coupling_size_MHz": 18.3, "highest_NQR_line_MHz": 3.06}}}, "ground_state": {"method": "r²SCAN", "program": "our DFT code", "energy_above_hull_meV_per_atom": 36, "magnetic_order": "none"}, "notes_on_the_results": {"notes": ["In 10²¹ V/m², Vzz comes out as +0.01 (asymmetry 0.00) at Ni1. That isn't given as a value, since it changes much with the k-points.", "By Löwdin's projections, Ga's p orbital along the axis of Vzz holds 0.78 electrons, and the two across it 0.76 each on average. These counts move charge from anions to cations, so they compare only between sites with like neighbours, and to about 0.03 electron. In our tests an imbalance of under 0.2 electron followed the gradient poorly.", "The gradient at Ni2 is less sure than the known error says. In our repeats of gradients over 0.3 × 10²¹ V/m² that passed our other checks, our DFT code's and VASP's sizes differed by over a quarter at 17 of 48 sites of Ni and 12 of 44 of Ir, against 4% of all others.", "At Ca, Ni2, Ge1, Ge2 and Ge3, a coarser mesh of k-points may change the gradient by up to a quarter, or by 0.04 × 10²¹ V/m² where it is small."]}, "run_times": {"this_property": ["Our DFT code, r²SCAN single point with electric field gradients (10 atoms, 2,312 k-points): 38 s on 16 vCPUs (AMD EPYC).", "Our DFT code, r²SCAN single point with electric field gradients (10 atoms, 1,152 k-points): 67 s on 4 vCPUs (AMD EPYC).", "Our DFT code, r²SCAN single point (10 atoms, 576 k-points): 64 s on 4 vCPUs (AMD EPYC).", "Together these used 19 vCPU-minutes."]}}